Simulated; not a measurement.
{"formula": "HfRh3", "space_group": "Pm-3m", "property": "plasma frequency and Fermi velocity", "method": {"name": "r²SCAN", "program": "The DFT code and BoltzTraP2 26.3.1", "known_error": "In our tests on 28 metals, its plasma frequencies missed the measured ones by 13% in the median and were mostly too high, most of all in the magnets Fe and FeSn, at 1.7 and 2.6 times the measured."}, "notes": ["BoltzTraP2 interpolated the bands from 140 irreducible k-points. The sums over the Fermi surface are at 300 K, without spin–orbit coupling. The plasma frequency is Drude's, unscreened. All electrons are taken to have one mean free path λ, which isn't calculated. Correlations that make electrons heavier are left out."], "values": {"plasma_frequency_eV": 6.05, "rms_fermi_velocity_1e5_m_per_s": 5.13, "resistivity_times_mean_free_path_1e-16_ohm_m2": 7.43}, "structure": {"cell": {"a": 3.916}, "sites": [["Hf", "1a", 0, 0, 0], ["Rh", "3c", 0, 0.5, 0.5]], "relaxed_in": "r²SCAN", "starting_structure": "a measured one from the Crystallography Open Database"}, "ground_state": {"method": "r²SCAN", "program": "dft", "energy_above_hull_meV_per_atom": 0, "magnetic_order": "none"}, "run_times": {"this_property": ["r²SCAN single point with band energies, 3 runs (4 atoms, 686 k-points): from 3 s (bands at 140 k-points) to 12 s (bands at 320 k-points) on 4 vCPUs (AMD EPYC), summing to 19 s.", "BoltzTraP2, band interpolation and Boltzmann transport, 2 runs (4 atoms, 7 bands): 9 s (60 irreducible k-points) and 9 s (140 irreducible k-points) on 4 vCPUs (AMD EPYC).", "Together these used 2.5 vCPU-minutes."]}}